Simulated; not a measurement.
{"formula": "Hf4FeAl", "space_group": "P4/mcc", "property": "electric field gradients and quadrupole couplings", "method": {"name": "r²SCAN", "program": "dft", "known_error": "In our tests on 74 crystals, 83 quadrupole couplings of various elements lay typically 10% from the measured ones, and within 25% four times in five, though small ones can be far off."}, "notes": ["The gradients are for atoms at rest. Vzz is the tensor's principal value of largest size. A coupling is the size of eQVzz/h, for the isotope's tabulated quadrupole moment Q (Stone, IAEA, INDC(NDS)-0833, 2021).", "Spin–orbit coupling is left out, which can move the gradients at and beside Hf. In our tests it moved some heavy elements' by next to nothing, and Bi's in Bi₂Se₃ by over half.", "The remaining notes are on the crystal's structure and ground state.", "r²SCAN puts the magnetic metals Cr, Fe and Co too low in energy beside many of their compounds, so one that has been made can seem unstable, most of all where that element is among its competing phases."], "caution": "Some of these results are doubtful; see the notes after them.", "structure": {"cell": {"a": 6.481, "c": 5.554}, "sites": [["Hf", "8m", 0.1505, 0.31, 0], ["Fe", "2a", 0, 0, 0.25], ["Al", "2c", 0.5, 0.5, 0.25]], "relaxed_in": "r²SCAN", "starting_structure": "a calculated one from the Alexandria database"}, "values": {"sites": {"Hf": {"Vzz_1e21_V_per_m2": 16.2, "asymmetry": 0.65, "isotope": "177Hf", "quadrupole_coupling_size_MHz": 1316, "highest_NQR_line_MHz": 270}, "Fe": {"Vzz_1e21_V_per_m2": -5.29, "asymmetry": 0.0}, "Al": {"Vzz_1e21_V_per_m2": 1.18, "asymmetry": 0.0, "Vzz_axis": "along c (towards a neighbouring Al)", "isotope": "27Al", "quadrupole_coupling_size_MHz": 4.18, "highest_NQR_line_MHz": 1.25}}}, "ground_state": {"method": "r²SCAN", "program": "dft", "energy_above_hull_meV_per_atom": 84, "magnetic_order": "none"}, "notes_on_the_results": {"notes": ["By Löwdin's projections, Al's p orbital along the axis of Vzz holds 0.76 electrons, and the two across it 0.94 each on average. These counts move charge from anions to cations, so they compare only between sites with like neighbours, and to about 0.03 electron. In our tests an imbalance of under 0.2 electron followed the gradient poorly.", "At Hf and Fe, a coarser mesh of k-points may change the gradient by up to a quarter, or by 0.04 × 10²¹ V/m² where it is small."]}, "run_times": {"this_property": ["r²SCAN single point with electric field gradients (12 atoms, 784 k-points): 34 s on 16 vCPUs (Intel Xeon).", "r²SCAN single point with electric field gradients (12 atoms, 384 k-points): 72 s on 4 vCPUs (Intel Xeon).", "r²SCAN single point (12 atoms, 384 k-points): 86 s on 4 vCPUs (Intel Xeon).", "Together these used 20 vCPU-minutes."]}}